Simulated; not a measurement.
{"formula": "CoSb2O3Br2", "space_group": "P-1", "property": "band gap and magnetic moments under pressure", "method": {"name": "r²SCAN+U+rVV10 (U = 2.3 eV on Co), from cells of slightly less and more volume with the shape and atoms relaxed, at 0 K", "program": "dft", "known_error": "In our tests of r²SCAN on nine mostly stiff crystals without moments, the gap's dE/d ln V was on average 1.0 eV from the measured one and its dE/dP 7 meV per GPa, though a soft crystal's error per GPa can be many times that, and those tests say nothing of a magnet's slopes."}, "notes": ["Its molecules, chains or layers are only weakly bound to one another, so the modulus, and any slope per GPa, is rough.", "The slopes leave out spin–orbit coupling, which can change them.", "The remaining notes are on the crystal's structure and ground state.", "In our tests on oxides, the gap in r²SCAN with a U missed measured ones by 0.5 eV on average, and was about as often too wide as too narrow.", "r²SCAN+U+rVV10 can choose the wrong magnetic order, or give one to a crystal that really has none."], "caution": "Some of these results are doubtful; see the notes after them.", "structure": {"cell": {"a": 5.28, "b": 8.001, "c": 7.845, "alpha": 88.71, "beta": 80.69, "gamma": 82.48}, "sites": [["Co", "2i", 0.0225, 0.288, 0.4846], ["Sb", "2i", 0.3988, 0.9735, 0.7002], ["Sb", "2i", 0.4284, 0.5273, 0.7086], ["O", "2i", 0.2653, 0.471, 0.4866], ["O", "2i", 0.2767, 0.7589, 0.6386], ["O", "2i", 0.2847, 0.0837, 0.4834], ["Br", "2i", 0.1519, 0.7809, 0.2055], ["Br", "2i", 0.2485, 0.297, 0.1309]], "relaxed_in": "r²SCAN+U+rVV10 (U = 2.3 eV on Co)", "starting_structure": "a calculated one from the Materials Project"}, "values": {"gap_slope_with_pressure_meV_per_GPa": -17.5, "gap_slope_with_log_volume_eV": 0.39, "least_direct_gap_slope_with_log_volume_eV": 0.13, "log_moment_slope_with_log_volume": 0.0, "hydrostatic_bulk_modulus_GPa": 22.2}, "ground_state": {"method": "r²SCAN+U+rVV10", "program": "dft", "energy_above_hull_meV_per_atom": 0, "band_gap_eV": 2.91, "band_gap_with_spin_orbit_eV": 2.85, "magnetic_order": "antiferromagnetic"}, "notes_on_the_results": {"notes": ["With 2% less and more volume (steps of 0.02 in ln V), and the shape and atoms relaxed, in the same magnetic order, the pressure changes by +0.50 and −0.38 GPa, which is a bulk modulus of 22.2 GPa. Each 1% of volume changes a by −0.06%, b by 0.19% and c by 0.80%, and the angles too.", "The r²SCAN+U+rVV10 gap changes by −7 meV when squeezed and by +9 meV when stretched, so dE/d ln V is 0.39 eV and dE/dP is −17.5 meV per GPa.", "The least direct gap changes by 0 meV when squeezed and by +5 meV when stretched, so its dE/d ln V is 0.13 eV and its dE/dP is −6.1 meV per GPa. The two sides differ, so that slope is rough.", "The integral of the spin density's size, which is 0.37 μB per atom, changes by 0.00% when squeezed and by 0.00% when stretched, so d ln m/d ln V is 0.00.", "A slope of under 1 eV in the volume is within the method's error, so even its sign is unsure."]}, "run_times": {"this_property": ["r²SCAN+U+rVV10 relaxation in a fixed cell, 11 runs (32 atoms, 72 k-points, spin-polarised): from 79 s (3 steps) to 4.5 min (7 steps) on 16 vCPUs (AMD EPYC), summing to 32 min.", "r²SCAN+U+rVV10 single point with band energies, 3 runs (32 atoms, 72 k-points, spin-polarised): from 63 s (bands at 54 k-points) to 87 s (bands at 53 k-points) on 16 vCPUs (AMD EPYC), summing to 3.7 min.", "Together these used 9.4 vCPU-hours."]}}